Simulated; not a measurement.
{"series": "Hf0.5Zr0.5O2 with 1 La on cation sites, 1 X on cation sites and 1 anion vacancy, in a cell of 32 formula units, stress-free", "what_changes": "the element X", "about": "These values are gathered from the members' own records, and the series may have further members that aren't given here. A pair of members is compared in the methods that have both. The methods disagree on it if two put it in opposite orders, each by more than any stated margin, and it's otherwise too close to tell if one is within that margin. Signs are counted likewise. A percentage is null where the mean size is within the margin. Agreement between methods doesn't show that they're right.", "quantities": [{"quantity": "the monoclinic (P2₁/c) phase's energy over the polar phase's, in meV per formula unit"}, {"quantity": "the tetragonal (P4₂/nmc) phase's energy over the polar phase's, in meV per formula unit"}, {"quantity": "the polar phase's gap, in eV", "methods_and_checks": ["DFT, from structures that the learned potential PET-MAD proposed. Each semilocal functional has its own relaxations, and any other method is a single point on those of r²SCAN+rVV10. The gap counts a defect's level. The nearest checks against measurements follow. The HSE06 gap, against a film of Hf0.5Zr0.5O2: 6% too high on 1 value (mark 10%). This met our marks."], "agreement": {"margin": 0.03, "all methods": {"on_each_pair's_order": {"agree": 6, "disagree": 0, "too_close_to_tell": 4}}, "r²SCAN against r²SCAN+rVV10": {"on_each_pair's_order": {"agree": 6, "disagree": 0, "too_close_to_tell": 4}, "mean_difference": 0.024, "mean_absolute_difference_as_percent_of_the_mean_size": 0.6}, "PBEsol against r²SCAN+rVV10": {"on_each_pair's_order": {"agree": 6, "disagree": 0, "too_close_to_tell": 4}, "mean_difference": -0.472, "mean_absolute_difference_as_percent_of_the_mean_size": 12.0}, "LDA against r²SCAN+rVV10": {"on_each_pair's_order": {"agree": 6, "disagree": 0, "too_close_to_tell": 4}, "mean_difference": -0.484, "mean_absolute_difference_as_percent_of_the_mean_size": 12.3}, "HSE06 against r²SCAN+rVV10": {"on_each_pair's_order": {"agree": 6, "disagree": 0, "too_close_to_tell": 4}, "mean_difference": 1.07, "mean_absolute_difference_as_percent_of_the_mean_size": 27.3}}}, {"quantity": "the barrier to uniform reversal by the tetragonal structure, in meV per formula unit"}, {"quantity": "the barrier to uniform reversal across the cation planes, in meV per formula unit"}, {"quantity": "the barrier on the lowest free path found, in meV per formula unit"}, {"quantity": "the polarisation that reverses by the tetragonal structure, in μC/cm²", "methods_and_checks": ["DFT, from structures that the learned potential PET-MAD proposed. Each semilocal functional has its own relaxations, and any other method is a single point on those of r²SCAN+rVV10. The nearest checks against measurements follow, for r²SCAN+rVV10. The polarisation by the tetragonal route, against spontaneous ones inferred from Y-doped HfO2 films: 12% off on 3 values (mark 20%). This met our marks. That polarisation, against √3 times the remanent one of (111) HfO2 films with Ce, Y or Zr: 2.1 times as large on 5 values (mark 20%); the changes are 46% off; 2 of 2 go the right way. This missed our marks. A remanent value counts only the part of a film that is polar and switches."], "agreement": {"margin": 0.3, "all methods": {"on_each_pair's_order": {"agree": 4, "disagree": 1, "too_close_to_tell": 5}}, "r²SCAN against r²SCAN+rVV10": {"on_each_pair's_order": {"agree": 4, "disagree": 0, "too_close_to_tell": 6}, "mean_difference": -1.9, "mean_absolute_difference_as_percent_of_the_mean_size": 4.0}, "PBEsol against r²SCAN+rVV10": {"on_each_pair's_order": {"agree": 4, "disagree": 0, "too_close_to_tell": 6}, "mean_difference": 0.46, "mean_absolute_difference_as_percent_of_the_mean_size": 1.0}, "LDA against r²SCAN+rVV10": {"on_each_pair's_order": {"agree": 4, "disagree": 0, "too_close_to_tell": 6}, "mean_difference": 2.42, "mean_absolute_difference_as_percent_of_the_mean_size": 5.0}}}, {"quantity": "the polarisation that reverses across the cation planes, in μC/cm²", "methods_and_checks": ["DFT, from structures that the learned potential PET-MAD proposed. Each semilocal functional has its own relaxations, and any other method is a single point on those of r²SCAN+rVV10. The nearest checks against measurements follow, for r²SCAN+rVV10. The polarisation by the tetragonal route, against spontaneous ones inferred from Y-doped HfO2 films: 12% off on 3 values (mark 20%). This met our marks. That polarisation, against √3 times the remanent one of (111) HfO2 films with Ce, Y or Zr: 2.1 times as large on 5 values (mark 20%); the changes are 46% off; 2 of 2 go the right way. This missed our marks. A remanent value counts only the part of a film that is polar and switches."], "agreement": {"margin": 0.3, "all methods": {"on_each_pair's_order": {"agree": 7, "disagree": 0, "too_close_to_tell": 3}}, "r²SCAN against r²SCAN+rVV10": {"on_each_pair's_order": {"agree": 7, "disagree": 0, "too_close_to_tell": 3}, "mean_difference": 1.38, "mean_absolute_difference_as_percent_of_the_mean_size": 2.1}, "PBEsol against r²SCAN+rVV10": {"on_each_pair's_order": {"agree": 7, "disagree": 0, "too_close_to_tell": 3}, "mean_difference": 0.1, "mean_absolute_difference_as_percent_of_the_mean_size": 0.2}, "LDA against r²SCAN+rVV10": {"on_each_pair's_order": {"agree": 7, "disagree": 0, "too_close_to_tell": 3}, "mean_difference": -0.08, "mean_absolute_difference_as_percent_of_the_mean_size": 0.2}}}]}